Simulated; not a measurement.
{"formula": "SnS", "space_group": "Cmcm", "property": "Seebeck coefficient against doping and temperature", "of": {"carriers": "holes"}, "method": {"name": "Boltzmann equation at a constant relaxation time, on r²SCAN's bands with spin–orbit coupling and without rVV10", "program": "The DFT code and BoltzTraP2 26.3.1", "known_error": "In our tests on 18 doped crystals with gaps under 1 eV in r²SCAN, it missed 76 measured coefficients by 24 μV/K in the median, and nine in ten by under 100."}, "notes": ["BoltzTraP2 interpolated the bands from 268 k-points that symmetry leaves distinct, and misses further points near the edges by about 1 meV.", "Each mass is that of one parabolic band with as many holes and the same conductivity or Seebeck coefficient. Those are of the holes alone, and count the undoped crystal's own among them.", "The values without an axis are for grains of all orientations side by side.", "While one sign of carrier conducts, the coefficient depends on how the relaxation time changes with energy, and not on its length. The second set of values has scattering in proportion to the density of states, which in doped crystals missed measurements by more, nearly always falling short, and sometimes had the wrong sign.", "The highest power factor is sought among the dopings of 10¹⁷ to 10²¹ per cm³ that give the coefficient the carriers' own sign, and leave the Fermi level within 0.5 eV of the gap.", "Doping only moves the Fermi level in the static crystal's bands, which is crude at 10²¹ per cm³. Phonon drag and polarons are left out, and whether the crystal can be so doped or so heated isn't calculated."], "caution": "Some of these results are doubtful; see the notes after them.", "structure": {"cell": {"a": 3.718, "b": 11.409, "c": 5.657}, "sites": [["Sn", "4c", 0, 0.1469, 0.25], ["S", "4c", 0, 0.8034, 0.25]], "relaxed_in": "r²SCAN+rVV10", "starting_structure": "a calculated one from the Materials Project"}, "values": {"net_doping_per_cm3": [1e+18, 1e+19, 1e+20, 1e+21], "seebeck_coefficient_microvolt_per_K": {"300 K": [602, 403, 207, 49], "600 K": [668, 471, 273, 91], "900 K": [220, 501, 313, 125]}, "seebeck_coefficient_with_scattering_by_density_of_states_microvolt_per_K": {"300 K": [585, 387, 194, 39], "600 K": [647, 454, 257, 74], "900 K": [-182, 456, 291, 99]}, "seebeck_coefficient_by_axis_microvolt_per_K": {"a": {"300 K": [617, 419, 224, 60], "600 K": [688, 494, 296, 109], "900 K": [-157, 505, 339, 146]}, "b": {"300 K": [604, 406, 209, 47], "600 K": [668, 471, 273, 89], "900 K": [299, 502, 312, 122]}, "c": {"300 K": [593, 395, 199, 45], "600 K": [660, 462, 265, 85], "900 K": [401, 497, 305, 118]}}, "conductivity_over_relaxation_time_1e18_per_ohm_m_s": {"300 K": [0.02, 0.2, 2.1, 23], "600 K": [0.022, 0.22, 2.2, 23], "900 K": [0.041, 0.23, 2.2, 23]}, "conductivity_over_relaxation_time_by_axis_1e18_per_ohm_m_s": {"a": {"300 K": [0.0064, 0.064, 0.68, 10], "600 K": [0.0081, 0.081, 0.83, 11], "900 K": [0.029, 0.096, 0.95, 11]}, "b": {"300 K": [0.032, 0.32, 3.3, 37], "600 K": [0.035, 0.35, 3.5, 37], "900 K": [0.06, 0.36, 3.6, 37]}, "c": {"300 K": [0.022, 0.22, 2.2, 22], "600 K": [0.022, 0.22, 2.2, 22], "900 K": [0.033, 0.22, 2.2, 21]}}, "undoped_seebeck_coefficient_microvolt_per_K": {"600 K": -406, "900 K": -277}, "undoped_seebeck_coefficient_with_scattering_by_density_of_states_microvolt_per_K": {"600 K": -708, "900 K": -478}, "undoped_seebeck_coefficient_by_axis_microvolt_per_K": {"a": {"600 K": -725, "900 K": -506}, "b": {"600 K": -302, "900 K": -198}, "c": {"600 K": -103, "900 K": -61}}, "undoped_conductivity_over_relaxation_time_1e18_per_ohm_m_s": {"600 K": 0.0013, "900 K": 0.043}, "undoped_conductivity_over_relaxation_time_by_axis_1e18_per_ohm_m_s": {"a": {"600 K": 0.0014, "900 K": 0.045}, "b": {"600 K": 0.0017, "900 K": 0.057}, "c": {"600 K": 0.00083, "900 K": 0.027}}, "undoped_carriers_of_each_sign_per_cm3": {"600 K": 1.6e+16, "900 K": 5.2e+17}, "fermi_level_below_the_valence_band_top_eV": {"300 K": [-0.12, -0.06, 0.01, 0.19], "600 K": [-0.28, -0.16, -0.04, 0.18], "900 K": [-0.45, -0.28, -0.1, 0.17]}, "conductivity_mass_in_electron_masses": {"300 K": [1.4, 1.4, 1.4, 1.2], "600 K": [1.3, 1.3, 1.3, 1.2], "900 K": [1.3, 1.3, 1.3, 1.2]}, "seebeck_mass_in_electron_masses": {"300 K": [2.3, 2.3, 2.2, 1.6], "600 K": [1.9, 1.9, 1.9, 1.6], "900 K": [1.8, 1.8, 1.8, 1.6]}, "highest_power_factor_over_relaxation_time_1e10_W_per_m_K2_s": {"300 K": 9.5, "600 K": 22, "900 K": 37}, "doping_at_that_power_factor_per_cm3": {"300 K": 2e+20, "600 K": 4e+20, "900 K": 7e+20}, "seebeck_coefficient_at_that_power_factor_microvolt_per_K": {"300 K": 154, "600 K": 152, "900 K": 154}, "gap_of_these_bands_eV": 0.91}, "ground_state": {"method": "r²SCAN+rVV10", "program": "dft", "energy_above_hull_meV_per_atom": 112, "magnetic_order": "none"}, "notes_on_the_results": {"notes": ["The undoped crystal's own electrons and holes change the coefficient by 10 μV/K or more up to 10¹⁹ per cm³ at 900 K, and the second set's often at heavier doping and lower temperature too. Those values hang on the gap, and on giving electrons and holes the same relaxation time. r²SCAN usually makes a gap too narrow. HSE06 gives these bands a gap of 1.31 eV.", "The bands have a gap of 0.91 eV, against a gap of 0.91 eV without spin–orbit coupling.", "Within 0.3 eV of their top, the valence bands have maxima at the zone-boundary point k = (0, 1, 0) (one valley). Here k is in the reciprocal axes of the conventional cell. Valleys with a barrier of under 15 meV between them count as one.", "The undoped values hang on the gap, and the coefficient above all on the assumption that electrons and holes have the same relaxation time. At 600 K they hold only for a perfect crystal, since a real one's defects can outnumber so few carriers. At 300 K the gap is too wide for the sums to give them.", "The remaining notes are on the crystal's structure and ground state.", "The crystal lies 112 meV per atom above another structure of this formula, a measured one (COD 8104281) in space group Pnma.", "At its size, the gap in r²SCAN+rVV10 is typically 20 to 40% too narrow, by our tests, and can be under half the real one."]}, "run_times": {"this_property": ["r²SCAN single point, 2 runs (4 atoms): 5 s (72 k-points) and 6 s (320 k-points) on 4 vCPUs (AMD EPYC).", "r²SCAN single point with band energies, 2 runs (4 atoms, 192 k-points): 6 s (bands at 27 k-points) and 12 s (bands at 190 k-points) on 4 vCPUs (AMD EPYC).", "r²SCAN+SOC single point with band energies, 3 runs (4 atoms, 144 k-points): from 7 s (bands at 70 k-points) to 13 s (bands at 71 k-points) on 16 vCPUs, summing to 29 s.", "BoltzTraP2, band interpolation and Boltzmann transport (4 atoms, 4 bands, 268 irreducible k-points): 5 s on 4 vCPUs (AMD EPYC).", "BoltzTraP2, band interpolation and search for valleys (4 atoms, 4 bands, 268 irreducible k-points): 3 s on 4 vCPUs (AMD EPYC).", "Together these used 10 vCPU-minutes."]}}